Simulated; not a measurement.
{"series": "Ions by the loss of I from GeF₃₋ₙIₙ, in the gas", "what_changes": "the number of F ligands that I replaces, n", "about": "These values are gathered from the members' own records, and the series may have further members that aren't given here. A pair of members is compared in the methods that have both. The methods disagree on it if two put it in opposite orders, each by more than any stated margin, and it's otherwise too close to tell if one is within that margin. Signs are counted likewise. A percentage is null where the mean size is within the margin. Agreement between methods doesn't show that they're right.", "quantities": [{"quantity": "the threshold at 0 K of dissociative attachment, with the electron on what is lost, in eV", "methods_and_checks": ["A threshold is the least energy that an electron has to bring for the parts at rest, with no barrier or resonance calculated, and a negative one means that the step gives out energy. Single points in PySCF, in a triple-zeta basis with diffuse functions (quadruple zeta for CCSD(T)), on ωB97X-D3(BJ) structures, with a shared spin–orbit shift and, unless the value is vertical, zero-point energy. A member may never have been made. Each ion has the lowest form that any start reached. Other isomers weren't searched for, and may lie lower. Thresholds of attachment aren't checked against measurements."], "members": [{"member": "e⁻ + GeFI2 → GeFI + I⁻", "ωB97M-V": -2.21, "PBE0-D3(BJ)": -1.96, "r²SCAN-D4": -1.95, "B2GP-PLYP-D3(BJ)": -2.02, "CCSD(T)": -2.17}, {"member": "e⁻ + GeI3 → GeI2 + I⁻", "ωB97M-V": -1.97, "PBE0-D3(BJ)": -1.76, "r²SCAN-D4": -1.77, "B2GP-PLYP-D3(BJ)": -1.8, "CCSD(T)": -1.95}], "agreement": {"margin": 0.05, "all methods": {"on_each_member's_sign": {"agree": 2, "disagree": 0}, "on_each_pair's_order": {"agree": 1, "disagree": 0}}, "PBE0-D3(BJ) against ωB97M-V": {"on_each_member's_sign": {"agree": 2, "disagree": 0}, "on_each_pair's_order": {"agree": 1, "disagree": 0}, "mean_difference": 0.23, "mean_absolute_difference_as_percent_of_the_mean_size": 11.0, "mean_absolute_difference_in_changes_between_members_as_percent_of_their_mean_size": 16.7}, "r²SCAN-D4 against ωB97M-V": {"on_each_member's_sign": {"agree": 2, "disagree": 0}, "on_each_pair's_order": {"agree": 1, "disagree": 0}, "mean_difference": 0.23, "mean_absolute_difference_as_percent_of_the_mean_size": 11.0, "mean_absolute_difference_in_changes_between_members_as_percent_of_their_mean_size": 25.0}, "B2GP-PLYP-D3(BJ) against ωB97M-V": {"on_each_member's_sign": {"agree": 2, "disagree": 0}, "on_each_pair's_order": {"agree": 1, "disagree": 0}, "mean_difference": 0.18, "mean_absolute_difference_as_percent_of_the_mean_size": 8.6, "mean_absolute_difference_in_changes_between_members_as_percent_of_their_mean_size": 8.3}, "CCSD(T) against ωB97M-V": {"on_each_member's_sign": {"agree": 2, "disagree": 0}, "on_each_pair's_order": {"agree": 1, "disagree": 0}, "mean_difference": 0.03, "mean_absolute_difference_as_percent_of_the_mean_size": 1.4, "mean_absolute_difference_in_changes_between_members_as_percent_of_their_mean_size": 8.3}}}, {"quantity": "the threshold at 0 K of dissociative ionisation, in eV", "methods_and_checks": ["A threshold is the least energy that an electron has to bring for the parts at rest, with no barrier or resonance calculated, and a negative one means that the step gives out energy. Single points in PySCF, in a triple-zeta basis with diffuse functions (quadruple zeta for CCSD(T)), on ωB97X-D3(BJ) structures, with a shared spin–orbit shift and, unless the value is vertical, zero-point energy. A member may never have been made. Each ion has the lowest form that any start reached. Other isomers weren't searched for, and may lie lower. The check that follows covers only the members that are marked as within it. On 16 measured thresholds of dissociative ionisation (of halomethanes, three hydrides and three carbonyls), ωB97M-V is off by a mean of 0.25 eV (2.1%), which passes the limit of 3% that was set beforehand, as do its trends."], "members": [{"member": "e⁻ + GeFI2 → GeFI⁺ + I + 2 e⁻", "ωB97M-V": 9.99, "PBE0-D3(BJ)": 10.39, "r²SCAN-D4": 10.49, "B2GP-PLYP-D3(BJ)": 10.23, "CCSD(T)": 10.14}, {"member": "e⁻ + GeI3 → GeI2⁺ (rearranged) + I + 2 e⁻", "note": "GeI2⁺ has 1 new I–I contact at a bonding distance (3.13 Å). So this value isn't comparable with an intact ion's.", "ωB97M-V": 9.86, "PBE0-D3(BJ)": 10.03, "r²SCAN-D4": 10.07, "B2GP-PLYP-D3(BJ)": 9.96, "CCSD(T)": 9.92}], "agreement": {"margin": 0.05, "all methods": {"on_each_member's_sign": {"agree": 2, "disagree": 0}, "on_each_pair's_order": {"agree": 1, "disagree": 0}}, "PBE0-D3(BJ) against ωB97M-V": {"on_each_member's_sign": {"agree": 2, "disagree": 0}, "on_each_pair's_order": {"agree": 1, "disagree": 0}, "mean_difference": 0.285, "mean_absolute_difference_as_percent_of_the_mean_size": 2.9, "mean_absolute_difference_in_changes_between_members_as_percent_of_their_mean_size": 176.9}, "r²SCAN-D4 against ωB97M-V": {"on_each_member's_sign": {"agree": 2, "disagree": 0}, "on_each_pair's_order": {"agree": 1, "disagree": 0}, "mean_difference": 0.355, "mean_absolute_difference_as_percent_of_the_mean_size": 3.6, "mean_absolute_difference_in_changes_between_members_as_percent_of_their_mean_size": 223.1}, "B2GP-PLYP-D3(BJ) against ωB97M-V": {"on_each_member's_sign": {"agree": 2, "disagree": 0}, "on_each_pair's_order": {"agree": 1, "disagree": 0}, "mean_difference": 0.17, "mean_absolute_difference_as_percent_of_the_mean_size": 1.7, "mean_absolute_difference_in_changes_between_members_as_percent_of_their_mean_size": 107.7}, "CCSD(T) against ωB97M-V": {"on_each_member's_sign": {"agree": 2, "disagree": 0}, "on_each_pair's_order": {"agree": 1, "disagree": 0}, "mean_difference": 0.105, "mean_absolute_difference_as_percent_of_the_mean_size": 1.1, "mean_absolute_difference_in_changes_between_members_as_percent_of_their_mean_size": 69.2}}}, {"quantity": "the threshold at 0 K of dissociative attachment, with the electron on what remains, in eV", "methods_and_checks": ["A threshold is the least energy that an electron has to bring for the parts at rest, with no barrier or resonance calculated, and a negative one means that the step gives out energy. Single points in PySCF, in a triple-zeta basis with diffuse functions (quadruple zeta for CCSD(T)), on ωB97X-D3(BJ) structures, with a shared spin–orbit shift and, unless the value is vertical, zero-point energy. A member may never have been made. Each ion has the lowest form that any start reached. Other isomers weren't searched for, and may lie lower. Thresholds of attachment aren't checked against measurements."], "members": [{"member": "e⁻ + GeFI2 → GeFI⁻ + I", "ωB97M-V": -0.69, "PBE0-D3(BJ)": -0.45, "r²SCAN-D4": -0.43, "B2GP-PLYP-D3(BJ)": -0.48, "CCSD(T)": -0.63}, {"member": "e⁻ + GeI3 → GeI2⁻ + I", "ωB97M-V": -0.95, "PBE0-D3(BJ)": -0.69, "r²SCAN-D4": -0.7, "B2GP-PLYP-D3(BJ)": -0.71, "CCSD(T)": -0.91}], "agreement": {"margin": 0.05, "all methods": {"on_each_member's_sign": {"agree": 2, "disagree": 0}, "on_each_pair's_order": {"agree": 1, "disagree": 0}}, "PBE0-D3(BJ) against ωB97M-V": {"on_each_member's_sign": {"agree": 2, "disagree": 0}, "on_each_pair's_order": {"agree": 1, "disagree": 0}, "mean_difference": 0.25, "mean_absolute_difference_as_percent_of_the_mean_size": 30.5, "mean_absolute_difference_in_changes_between_members_as_percent_of_their_mean_size": 7.7}, "r²SCAN-D4 against ωB97M-V": {"on_each_member's_sign": {"agree": 2, "disagree": 0}, "on_each_pair's_order": {"agree": 1, "disagree": 0}, "mean_difference": 0.255, "mean_absolute_difference_as_percent_of_the_mean_size": 31.1, "mean_absolute_difference_in_changes_between_members_as_percent_of_their_mean_size": 3.8}, "B2GP-PLYP-D3(BJ) against ωB97M-V": {"on_each_member's_sign": {"agree": 2, "disagree": 0}, "on_each_pair's_order": {"agree": 1, "disagree": 0}, "mean_difference": 0.225, "mean_absolute_difference_as_percent_of_the_mean_size": 27.4, "mean_absolute_difference_in_changes_between_members_as_percent_of_their_mean_size": 11.5}, "CCSD(T) against ωB97M-V": {"on_each_member's_sign": {"agree": 2, "disagree": 0}, "on_each_pair's_order": {"agree": 1, "disagree": 0}, "mean_difference": 0.05, "mean_absolute_difference_as_percent_of_the_mean_size": 6.1, "mean_absolute_difference_in_changes_between_members_as_percent_of_their_mean_size": 7.7}}}]}